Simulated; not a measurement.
{"formula": "Co2FeAl", "space_group": "P4/mmm", "property": "magnetic ground state among collinear orders", "method": {"name": "r²SCAN", "program": "dft", "known_error": "On metals of V to Ni other than oxides and halides in our tests, it told rightly whether a magnet has a net moment or is an antiferromagnet in 82 of 96, made strong magnets' net moments 14% too large on average, and gave moments to 13 of 22 that have no magnetic order. Its competing phases and elements may have used one too. Put on one zero, their energies agreed within 0.13 meV per atom in nine of ten, but about one magnetic run in fifty ended in another state."}, "notes": ["The moments are spins alone, and a site's is that within a sphere whose radius is about 0.4 of its atom's shortest bond.", "The polarisation is averaged over about 0.1 eV.", "Moments that are too large can reverse the polarisation's sign, as they do in iron.", "r²SCAN puts the magnetic metals Cr, Fe and Co too low in energy beside many of their compounds, so one that has been made can seem unstable, most of all where that element is among its competing phases.", "In our tests r²SCAN made most magnetic metals' net moments too large, a few by over half. A weak moment can be several times too large, and even a large one may not be real."], "caution": "Some of these results are doubtful; see the notes after them.", "values": {"magnetic_order": "ferromagnetic", "kind_of_order_is_decided_in_this_method": true, "net_moment_μB_per_formula_unit": 5.01, "magnetisation_T": 1.28, "site_moments_μB": {"Co": 1.3, "Fe": 2.97, "Al": -0.1}, "spin_polarisation_at_fermi_level_percent": 80, "list_of_orders": [{"order": "parallel spins", "energy_meV_per_magnetic_atom": 0}, {"order": "spins opposed in 1/4 of the Co–Fe pairs at 2.45 Å and half of the Co–Co pairs at 2.82 Å", "energy_meV_per_magnetic_atom": 124}, {"order": "spins opposed in 1/4 of the Co–Fe pairs at 2.45 Å and 1/4 of the Co–Co pairs at 2.82 Å", "energy_meV_per_magnetic_atom": 167}]}, "measured": ["Measured on CoFe0.5Al0.5 (Pm-3m): ordered moment 1.28 μB (film, 10 nm, for Co, 300 K, XMCD sum rules).", "Measured on CoFe0.5Al0.5 (Pm-3m): ordered moment 2.68 μB (film, 10 nm, for Fe, 300 K, XMCD sum rules).", "Measured on Co2FeAl (Fm-3m): saturation magnetisation 1.23 T (bulk).", "Measured on FeCo2Al (Fm-3m): saturation moment per atom 1.35 μB (polycrystal, 4.2 K, SQUID magnetometry).", "Measured on Co2FeAl (Fm-3m): saturation moment per atom 1.38 μB.", "Measured on AlFeCo2 (Fm-3m): saturation moment per atom 1.175 μB (polycrystal, 10 K, M-H loop)."], "structure": {"cell": {"a": 3.983, "c": 2.865}, "sites": [["Co", "2e", 0, 0.5, 0.5], ["Fe", "1a", 0, 0, 0], ["Al", "1c", 0.5, 0.5, 0]], "relaxed_in": "r²SCAN", "starting_structure": "a calculated one from the Open Quantum Materials Database"}, "ground_state": {"method": "r²SCAN", "program": "dft", "energy_above_hull_meV_per_atom": 31}, "notes_on_the_results": {"notes": ["By their coarse meshes of k-points, the list's energies can be several meV off.", "The crystal lies 31 meV per atom above another structure of this formula, one from the Materials Project in space group Fm-3m.", "This is the lowest state found from 11 collinear starts. The list's distances and energies, per Co or Fe atom, are from rougher runs with fewer k-points, on the structure relaxed from parallel spins. With the two compared states relaxed and with the full k-points, the best other state lies 114 meV per Co or Fe atom higher. The list leaves out further states, from +212 up."]}}